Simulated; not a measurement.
{"property": "migration barrier of a dopant or an impurity", "host": "ZnTe", "host_structure": "zinc-blende", "guest": "La", "defect": "interstitial La", "charge": 3, "unpaired_electrons": 0, "choice_of_charge": "Only this charge was tried. It needn't be the stable one at a given Fermi level.", "definition": "The highest point of the lowest path that was found on which the guest can travel without end in at least one direction, counted from the defect's lowest form (a form is a relaxed local minimum), at a fixed charge and spin. As for diffusion in equilibrium, the path needn't pass through that form, though a guest that starts there has to get out of it first. The guest may take a host atom's site while that atom stays beside it (within 3.3 Å for the lowest form, unless the path has a lower one, and about 4.7 Å on the way, or 0.3 Å more in the larger cell). It leaves out the energy to form the defect, and any trapping at others.", "method": "Plane-wave PAW DFT in our DFT code, on the host's r²SCAN lattice, with the supercell fixed and all atoms free. Forms were relaxed from many starts and joined by climbing-image elastic bands, in r²SCAN at 420 eV, in 64 sites with 2×2×2 k-points. The search then went on from its low forms and hops in 128 sites with one mean-value k-point. In all it took 48 relaxations and 25 bands in r²SCAN. r²SCAN's barrier is from single points on the deciding structures, at 520 eV with 2×2×2 k-points. HSE06's adds to each of those the change from r²SCAN to HSE06 in the 64-site cell, where both relaxed the forms and the bands. HSE06 had no search of its own. The barrier has no spin polarisation. Single points at 420 eV, with the searches' k-points, then tested the lowest form and the highest saddle against r²SCAN's triplet and, if that lay under 2.5 eV above, against a start with opposite spins. Warnings about magnetism can come from those. A charged cell has a uniform background, and no correction, which would nearly cancel in a barrier. There is no zero-point, thermal, spin–orbit or added dispersion term.", "known_errors": "Against measured barriers of interstitials, r²SCAN missed 13 in covalent semiconductors, mostly silicon, by 0.11 eV on average (at worst 0.75 too low); 5 of H, Li and He in TiO₂, SnO₂ and In₂O₃ by 0.42 eV on average (at worst 1.15 too low); and 10 loosely measured ones, most in nitrides, by 0.43 eV on average (at worst 1.15 too low). HSE06 did about as well. None was of a halogen or in HfO₂, ZrO₂ or Al₂O₃, and a measured barrier can include trapping or be along a harder direction. The search can miss a lower form or path. A second one, with other random starts and twice the effort, moved 3 of 97 barriers by over 0.1 eV. VASP, on the same structures, came within 0.02 eV of 18 r²SCAN barriers of closed-shell defects in hosts with a gap, on average, and 0.11 at worst.", "doubts": ["Some of these results are doubtful; see the notes after them."], "migration_barrier_eV": {"r2SCAN": 0.65, "HSE06": 0.64}, "r2SCAN_barrier_is_for_travel": "in all three dimensions", "directions": {"about": "These are r²SCAN's as relaxed, and those by extent count from form A. Directions and planes are in the conventional cell, and stand for their equivalents, which together may span more dimensions than one path does. All but the lowest had a lighter search, and so are upper bounds.", "r2SCAN_barriers_by_extent_of_travel_eV": {"in all three dimensions": 0.6}}, "path": {"about": "Structures and energies here are r²SCAN's as relaxed, before the final single points, and energies count from form A. A letter stands for all of a form's copies by symmetry, and a hop may be taken either way. Up to five of the lowest forms are listed, with those on the path. Other atoms than those named may lie well off their sites.", "forms": {"A": {"r2SCAN_energy_eV": 0.0, "is": "La between the sites. Nearest to the guest are 4 Zn at 3.01 to 3.02 Å and 6 Te at 3.15 Å."}, "B": {"r2SCAN_energy_eV": 0.3, "is": "La between the sites, with a displaced Zn atom 4.1 Å from it. Nearest to the guest are 3 Te at 3.02 to 3.10 Å, 3 Zn at 3.31 to 3.37 Å and 3 Te at 3.56 to 3.59 Å."}, "C": {"r2SCAN_energy_eV": 0.87, "is": "La between the sites. Nearest to the guest are 4 Te at 2.92 to 2.93 Å and 6 Zn at 3.32 to 3.33 Å."}}, "hops": [{"hop": 1, "between": ["A", "B"], "largest_moves": "Zn by 2.7 Å and La by 0.9 Å", "r2SCAN_energies_along_it_eV": [0.0, 0.04, 0.14, 0.3, 0.39, 0.36, 0.34, 0.32, 0.3]}, {"hop": 2, "between": ["A", "B"], "largest_moves": "La by 3.7 Å and Zn by 2.6 Å", "r2SCAN_energies_along_it_eV": [0.0, 0.07, 0.29, 0.32, 0.31, 0.3, 0.49, 0.6, 0.52, 0.36, 0.29], "is_the_highest": true}], "a_sequence_of_hops_that_repeats": [1, 2], "at_the_highest_saddle": "Nearest to the guest are 4 Te at 3.00 to 3.11 Å and 1 Zn at 3.51 Å."}, "r2SCAN_as_relaxed_by_sites_in_the_supercell_eV": {"64": 0.96, "128": 0.6, "64, for the larger cell's form and saddle": 0.66}, "structures": {"about": "The cells are the host's r²SCAN ones. The atoms are those within 4.5 Å of the guest, in Å from it, as r²SCAN relaxed them. The saddle needn't lie beside the lowest form.", "space_group": "F-43m (216)", "conventional_cell_ang": [[6.114, 0.0, 0.0], [0.0, 6.114, 0.0], [0.0, 0.0, 6.114]], "supercell_ang": [[0.0, 12.227, 12.227], [12.227, 0.0, 12.227], [12.227, 12.227, 0.0]], "lowest_form": ["La 0.00 0.00 0.00", "Zn -1.73 1.74 1.74", "Zn -1.73 -1.75 -1.74", "Zn 1.76 -1.73 1.74", "Zn 1.75 1.74 -1.74", "Te 0.00 0.00 3.15", "Te -3.15 0.00 0.00", "Te 0.00 -3.15 0.00", "Te 0.00 0.00 -3.15", "Te 0.00 3.15 0.00", "Te 3.15 0.00 0.00"], "highest_saddle": ["La 0.00 0.00 0.00", "Te -1.43 -1.87 -1.87", "Te -1.43 1.87 1.87", "Te 2.11 1.62 -1.62", "Te 2.11 -1.62 1.62", "Zn 3.51 0.00 0.00", "Zn -2.79 0.01 -3.17", "Zn -2.79 3.17 -0.01", "Zn -2.79 -3.17 0.01", "Zn -2.79 -0.01 3.17"]}, "notes_on_the_results": {"doubts": ["The r²SCAN search in the smaller supercell gave a path whose top lies 0.3 eV above this path's highest saddle in that same cell. The larger one's search is lighter, so a still lower path is likelier than usual."]}, "warnings_in_any_run_including_those_set_aside": {"cutoff_below_recommended": "The cutoff of 420 eV is below the recommended 500 eV.", "neb_end_point": "The last end point has a residual force of 0.0514 eV/Å, so the barrier from this end point is underestimated.", "lost_moment": "An atom or the cell lost its initial magnetic moment."}, "run_times": ["a first look at one charge, with several r²SCAN relaxations side by side, in our DFT code (65 atoms): 890 s on 16 vCPUs (AMD EPYC).", "a stretch of the search, which is many r²SCAN relaxations and elastic bands, in our DFT code, 4 runs (65 to 129 atoms): 2,369 to 7,015 s each on 16 vCPUs (AMD EPYC).", "r²SCAN single point, in our DFT code, 2 runs (65 atoms): 93 to 309 s each on 16 vCPUs (AMD EPYC).", "r²SCAN single point, at the higher cutoff and on the finer mesh, in our DFT code, 3 runs (129 atoms): 157 to 247 s each on 16 vCPUs (AMD EPYC).", "relaxations in r²SCAN and then in HSE06, in our DFT code (65 atoms): 418 s on 16 vCPUs (AMD EPYC).", "elastic bands in r²SCAN and then in HSE06, with their ends' relaxations, in our DFT code, 2 runs (65 atoms): 831 to 1,351 s each on 32 vCPUs (AMD EPYC).", "HSE06 single point, in our DFT code (65 atoms): 394 s on 16 vCPUs (AMD EPYC).", "r²SCAN single points that test a closed shell against spin-polarised states, in our DFT code (129 atoms): 544 s on 16 vCPUs (AMD EPYC).", "r²SCAN and HSE06 single points that test a closed shell against spin-polarised states, in our DFT code, 2 runs (65 atoms): 2,310 to 3,569 s each on 16 vCPUs (AMD EPYC, Intel Xeon)."]}